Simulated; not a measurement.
{"series": "Loss of L from InMe3L as a neutral molecule, in the gas", "what_changes": "the ligand L", "about": "These values are gathered from the members' own records, and the series may have further members that aren't given here. A pair of members is compared in the methods that have both. The methods disagree on it if two put it in opposite orders, each by more than any stated margin, and it's otherwise too close to tell if one is within that margin. Signs are counted likewise. A percentage is null where the mean size is within the margin. Agreement between methods doesn't show that they're right.", "quantities": [{"quantity": "the reaction's enthalpy at 298 K, in kJ/mol", "methods_and_checks": ["Single points, in Gaussian bases, on PBE0-D3(BJ) structures, with shared vibrational and spin–orbit terms. CCSD(T) is in a triple-zeta basis, with MP2's correction to quadruple zeta. A member may never have been made. The check that follows covers only the members that are marked as within it. On 25 measured binding enthalpies of neutral ligands (mostly CO on transition metals, and amines and ethers on group 13), ωB97M-V is off by a mean of 13 kJ/mol (12%), and misses the marks that were set beforehand."], "members": [{"member": "InMe3(C2H4) (L = C2H4, ethylene)", "note": "It's within the check. In the lowest form found, C2H4 is only loosely held, over 1.3 times the sum of the covalent radii from the centre.", "ωB97M-V": 27.2, "PBE0-D3(BJ)": 26.6, "r²SCAN-D4": 28.8, "ωB97M(2)": 26.6, "CCSD(T)": 26.6}, {"member": "InMe3(CO) (L = CO, carbonyl)", "note": "It's within the check.", "ωB97M-V": 15.9, "PBE0-D3(BJ)": 17.1, "r²SCAN-D4": 18.8, "ωB97M(2)": 16.9, "CCSD(T)": 16.1}, {"member": "InMe3(PH3) (L = PH3, phosphine)", "note": "It's within the check.", "ωB97M-V": 27.9, "PBE0-D3(BJ)": 31.8, "r²SCAN-D4": 31.6, "ωB97M(2)": 29.9, "CCSD(T)": 29.2}, {"member": "InMe3(PMe3) (L = PMe3, trimethylphosphine)", "note": "It's within the check.", "ωB97M-V": 65.9, "PBE0-D3(BJ)": 73.3, "r²SCAN-D4": 71.1, "ωB97M(2)": 68.8, "CCSD(T)": 67.8}, {"member": "InMe3(NH3) (L = NH3, ammine)", "note": "It's within the check.", "ωB97M-V": 61.1, "PBE0-D3(BJ)": 59.5, "r²SCAN-D4": 62.7, "ωB97M(2)": 62.1, "CCSD(T)": 61.3}, {"member": "InMe3(NH2Me) (L = NH2Me, methylamine)", "note": "It's within the check.", "ωB97M-V": 71.7, "PBE0-D3(BJ)": 69.2, "r²SCAN-D4": 72.7, "ωB97M(2)": 73.4, "CCSD(T)": 73.7}, {"member": "InMe3(NHMe2) (L = NHMe2, dimethylamine)", "note": "It's within the check.", "ωB97M-V": 78.3, "PBE0-D3(BJ)": 74.1, "r²SCAN-D4": 77.8, "ωB97M(2)": 80.4, "CCSD(T)": 81.9}, {"member": "InMe3(NMe3) (L = NMe3, trimethylamine)", "note": "It's within the check.", "ωB97M-V": 81.9, "PBE0-D3(BJ)": 75.2, "r²SCAN-D4": 79.2, "ωB97M(2)": 83.9, "CCSD(T)": 86.3}, {"member": "InMe3(py) (L = py, pyridine)", "note": "It's within the check.", "ωB97M-V": 71.4, "PBE0-D3(BJ)": 68.5, "r²SCAN-D4": 72.3, "ωB97M(2)": 74.4, "CCSD(T)": 74.5}, {"member": "InMe3(NCMe) (L = NCMe, acetonitrile)", "note": "It's within the check. ", "ωB97M-V": 41.9, "PBE0-D3(BJ)": 39.5, "r²SCAN-D4": 43.1, "ωB97M(2)": 43.6, "CCSD(T)": 43.0}, {"member": "InMe3(OH2) (L = OH2, aqua)", "note": "It's within the check.", "ωB97M-V": 38.3, "PBE0-D3(BJ)": 34.6, "r²SCAN-D4": 40.3, "ωB97M(2)": 37.9, "CCSD(T)": 36.9}, {"member": "InMe3(OMe2) (L = OMe2, dimethyl ether)", "note": "It's within the check.", "ωB97M-V": 52.1, "PBE0-D3(BJ)": 45.4, "r²SCAN-D4": 50.8, "ωB97M(2)": 52.7, "CCSD(T)": 54.1}, {"member": "InMe3(thf) (L = thf, tetrahydrofuran)", "note": "It's within the check.", "ωB97M-V": 58.0, "PBE0-D3(BJ)": 51.0, "r²SCAN-D4": 55.7, "ωB97M(2)": 58.3, "CCSD(T)": 60.0}, {"member": "InMe3(SMe2) (L = SMe2, dimethyl sulfide)", "note": "It's within the check.", "ωB97M-V": 54.0, "PBE0-D3(BJ)": 55.3, "r²SCAN-D4": 56.7, "ωB97M(2)": 55.3, "CCSD(T)": 55.4}], "agreement": {"margin": 4.0, "all methods": {"on_each_member's_sign": {"agree": 14, "disagree": 0}, "on_each_pair's_order": {"agree": 79, "disagree": 3, "too_close_to_tell": 9}}, "PBE0-D3(BJ) against ωB97M-V": {"on_each_member's_sign": {"agree": 14, "disagree": 0}, "on_each_pair's_order": {"agree": 79, "disagree": 2, "too_close_to_tell": 10}, "mean_difference": -1.75, "mean_absolute_difference_as_percent_of_the_mean_size": 7.0, "mean_absolute_difference_in_changes_between_members_as_percent_of_their_mean_size": 19.7}, "r²SCAN-D4 against ωB97M-V": {"on_each_member's_sign": {"agree": 14, "disagree": 0}, "on_each_pair's_order": {"agree": 82, "disagree": 0, "too_close_to_tell": 9}, "mean_difference": 1.14, "mean_absolute_difference_as_percent_of_the_mean_size": 4.0, "mean_absolute_difference_in_changes_between_members_as_percent_of_their_mean_size": 10.8}, "ωB97M(2) against ωB97M-V": {"on_each_member's_sign": {"agree": 14, "disagree": 0}, "on_each_pair's_order": {"agree": 84, "disagree": 0, "too_close_to_tell": 7}, "mean_difference": 1.33, "mean_absolute_difference_as_percent_of_the_mean_size": 2.8, "mean_absolute_difference_in_changes_between_members_as_percent_of_their_mean_size": 5.3}, "CCSD(T) against ωB97M-V": {"on_each_member's_sign": {"agree": 14, "disagree": 0}, "on_each_pair's_order": {"agree": 84, "disagree": 0, "too_close_to_tell": 7}, "mean_difference": 1.51, "mean_absolute_difference_as_percent_of_the_mean_size": 3.4, "mean_absolute_difference_in_changes_between_members_as_percent_of_their_mean_size": 7.6}}}, {"quantity": "the length of the bond that breaks, in Å", "methods_and_checks": ["Relaxed in PBE0-D3(BJ), in the DFT code. On 33 measured gas-phase bond lengths, PBE0-D3(BJ) is off by a mean of 0.009 Å (0.5%), and passes the marks that were set beforehand."], "members": [{"member": "InMe3(CO) (L = CO, carbonyl)", "PBE0-D3(BJ)": 2.736}, {"member": "InMe3(PH3) (L = PH3, phosphine)", "PBE0-D3(BJ)": 2.88}, {"member": "InMe3(PMe3) (L = PMe3, trimethylphosphine)", "PBE0-D3(BJ)": 2.715}, {"member": "InMe3(NH3) (L = NH3, ammine)", "PBE0-D3(BJ)": 2.433}, {"member": "InMe3(NH2Me) (L = NH2Me, methylamine)", "PBE0-D3(BJ)": 2.411}, {"member": "InMe3(NHMe2) (L = NHMe2, dimethylamine)", "PBE0-D3(BJ)": 2.414}, {"member": "InMe3(NMe3) (L = NMe3, trimethylamine)", "PBE0-D3(BJ)": 2.434}, {"member": "InMe3(py) (L = py, pyridine)", "PBE0-D3(BJ)": 2.402}, {"member": "InMe3(NCMe) (L = NCMe, acetonitrile)", "PBE0-D3(BJ)": 2.475}, {"member": "InMe3(OH2) (L = OH2, aqua)", "PBE0-D3(BJ)": 2.491}, {"member": "InMe3(OMe2) (L = OMe2, dimethyl ether)", "PBE0-D3(BJ)": 2.446}, {"member": "InMe3(thf) (L = thf, tetrahydrofuran)", "PBE0-D3(BJ)": 2.424}, {"member": "InMe3(SMe2) (L = SMe2, dimethyl sulfide)", "PBE0-D3(BJ)": 2.789}]}]}